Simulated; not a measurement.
{"formula": "InP", "crystal": "InP", "space_group": "F-43m", "property": "how much a point defect lowers the lattice thermal conductivity", "of": {"defect": "I on P's site", "site": "4c (0.25, 0.25, 0.25)", "charge": 2, "unpaired_electrons": 0, "guest's_distance_from_that_site_in_r²SCAN_Å": 0.0, "masses_amu": {"I": 126.9, "P": 31.0}, "1e20_per_cm3_as_percent_of_the_atoms": 0.26}, "series": ["Defects on P's site in InP, at a charge of +2, as scatterers of heat", "I on P's site in InP, at each charge, as a scatterer of heat", "I on P's site in different crystals, at a charge of +2, as a scatterer of heat"], "method": {"programs": "VASP 6.6.1 for the forces, phono3py 4.13 for three-phonon scattering and the Boltzmann equation, FourPhonon 1.3 for four-phonon scattering, and our own scripts for the sum over the three lowest branches, isotope scattering (by Tamura's formula), relaxations, force constants and T-matrix", "steps": ["The defect's spin and starting structure were taken from a separate search of ours in VASP, among several structures. By that search's energies in r²SCAN+rVV10, set against HSE06's band edges, this is its stable charge for Fermi levels from 0 to 1.38 eV above the valence-band top, in a gap of 1.42 eV.", "It was relaxed in r²SCAN in supercells of 64 and 216 sites, and from r²SCAN's structure in HSE06 and in PBEsol in 64, each at that method's own lattice constants, in a uniform background charge. Since one k-point can distort a defect in the small supercell, r²SCAN relaxed it there with 4 symmetric ones, and the force that one alone then leaves was taken out of the other two methods' relaxations. Its distances and stretching constants are given for the large supercell in r²SCAN, and for the small one in the other two.", "In each of those, force constants were calculated for the guest and its first neighbours, and for any far-moved or spin-bearing atoms and their neighbours, by moves of ±0.02 Å, with symmetry used for equivalent atoms. HSE06 and PBEsol take the change from the small supercell to the large one from r²SCAN. Further out, to about 12 Å, the change in the force constants comes from the defect's strain and the pure crystal's third-order constants.", "Each phonon's rate of scattering is the T-matrix's, which holds to all orders for one defect in an endless crystal (after Mingo and others, 2010). It's averaged over the defect's orientations, multiplied by the concentration, and added to the phonon's other rates. A rate that is given for a frequency is a weighted mean over the phonons within about 12% of it, each scaled to it as the fourth power (or within about 20% and as the square, for the pure crystal's). So near a sharp resonance it can be far from the rate at that very frequency. Mass and bonds interfere, so their separate parts don't add up to the whole. A resonance here is a frequency at which one scattering channel's phase shift rises through an odd multiple of π/2, where that channel scatters as strongly as it can. It may be sharp or very broad, and is counted only if the shift goes on by at least 0.1π before it falls back. The shifts are found with the crystal's spectrum smoothed over about 0.2% of its highest frequency, so a resonance that needs a sharper feature of that spectrum, such as a flat band's edge, isn't counted. In 200 tests on coarser grids of frequencies and wavevectors, 96% gave the same result within 3%. In the others the lowest resonance moved by up to 60%, or was found on only one grid.", "The pure crystal was relaxed in each method, at 0 K and with no thermal expansion. HSE06's was relaxed in r²SCAN with the hybrid's change in the forces and stress added, as found in a supercell of 64 atoms.", "Its harmonic force constants come from moving each atom by ±0.02 Å, in r²SCAN in a supercell of 216 atoms. HSE06's and PBEsol's are those, plus the method's own difference from r²SCAN in 64 atoms. Each supercell has one k-point, away from Γ, and a cutoff of 420 eV. The host's In has its d shell in the PAW core. The dipoles' long-range part has VASP's Born charges in PBEsol, and the electronic permittivity in r²SCAN from our DFT code. It's multiplied by 1.01 in HSE06 and 0.87 in PBEsol, as fitted to their distant force constants.", "Its third- and fourth-order constants were fitted to the forces in small, randomly shaken supercells, in r²SCAN and in PBEsol. HSE06 has no fit of its own. It takes r²SCAN's, with the third order multiplied by 1.04, the ratio of the two methods' cubic forces in one shaken supercell.", "The conductivity is the lattice's alone, with three-phonon, four-phonon and natural isotope scattering, and is a mean over directions unless one is named. Relaxation times were summed over a mesh of 29,791 wavevectors, except in the three lowest branches, which our own script summed over 6,000 distinct ones that crowd towards Γ. There the three- and four-phonon rates are interpolated, with the three-phonon ones near Γ calculated on meshes two and four times as fine. For longer waves than were calculated, both are taken to fall as the square of the frequency. What the full solution of the Boltzmann equation adds to the relaxation times' result was taken from a mesh of 9,261 wavevectors, and the tunnelling between branches was added."], "known_error": "This method missed our pass mark against measurements at 300 K. For 11 impurities that give few free carriers, r²SCAN's added thermal resistivity is typically off by a factor of 1.6, either way, where the mark was 1.5. The worst three are off by 2.5 to 3, and the conductivity itself typically by 22%. Of 21 pairs of their samples that differ clearly, 15 are in the right order. A twelfth impurity gave no result. It's much worse for dopants that give free carriers. For five in Si, 3C-SiC and GaN, the measured added resistivity is typically four times r²SCAN's, and can be far more, probably because the carriers' own scattering is left out. So these values aren't those of a crystal with that many free carriers. The change in the force constants is cut off beyond the nearest atoms, in every method alike. Against r²SCAN's own forces for a frozen sound wave, on ten dopants, that put the bonds' part of the scattering off by about 10% in the middle of the acoustic band, and by a typical factor of 1.5 (2.7 at worst) at the lowest frequencies tested, either way. Against published calculations of 12 defects, r²SCAN's added resistivity is within 40% for nine. For three shallow dopants it's about two to four times smaller than theirs, which we haven't explained."}, "results": {"r²SCAN": {"mean_conductivity_at_300_K_without_free_carriers_W_per_m_K": {"pure": 63.4, "1e17 per cm³": 62.5, "1e18 per cm³": 56.5, "1e19 per cm³": 38.1, "1e20 per cm³": 18.9, "1e21 per cm³": 7.97}, "defects_per_cm3_that_lower_it_by": {"a tenth": 8.9e+17, "half": 2e+19}, "with_1e20_defects_per_cm3": {"fall_at_300_K_percent": 70, "added_thermal_resistivity_at_300_K_m_K_per_kW": 37, "conductivity_at_300_K_with_part_of_the_scattering_W_per_m_K": {"the change of mass alone": 32.8, "the change of the bonds alone": 22.3}, "other_conductivities_W_per_m_K": {"at 200 K": {"pure": 114, "with_defects": 26.3}, "at 400 K": {"pure": 41.8, "with_defects": 15.0}, "at 600 K": {"pure": 23.1, "with_defects": 10.7}, "with boundaries that limit free paths to 20 nm, at 300 K": {"pure": 5.05, "with_defects": 3.44}, "with boundaries that limit free paths to 100 nm, at 300 K": {"pure": 14.2, "with_defects": 6.43}, "with boundaries that limit free paths to 1000 nm, at 300 K": {"pure": 36.9, "with_defects": 10.6}}, "below_which_half_of_the_heat_is_carried_by_relaxation_times_at_300_K": {"frequency_THz": {"pure": 1.5}, "free_path_nm": {"pure": 620}}, "mean_scattering_rates_of_phonons_at_300_K_per_ns": {"0.5 THz": {"by_the_defects": 0.12, "by_their_mass_alone": 0.038, "by_their_bonds_alone": 0.074, "in_the_pure_crystal": 1.2}, "1 THz": {"by_the_defects": 5.2, "by_their_mass_alone": 1.0, "by_their_bonds_alone": 2.5, "in_the_pure_crystal": 5.0}, "1.5 THz": {"by_the_defects": 110, "by_their_mass_alone": 17, "by_their_bonds_alone": 53, "in_the_pure_crystal": 5.9}, "2 THz": {"by_the_defects": 65, "by_their_mass_alone": 18, "by_their_bonds_alone": 65, "in_the_pure_crystal": 20}}}, "lowest_resonance": {"frequency_THz": 3.1}, "the_guest's_neighbours": [{"to": "4 In", "distance_Å": 3.05, "stretching_constant_eV_per_Å2": 1.4}], "P's_neighbours_in_the_pure_crystal": [{"to": "4 In", "distance_Å": 2.58, "stretching_constant_eV_per_Å2": 5.6}], "principal_stiffnesses_against_moving_that_atom_alone_eV_per_Å2": {"I": [3.8, 3.8, 3.8], "P in the pure crystal": [10.5, 10.5, 10.5]}}, "HSE06": {"mean_conductivity_at_300_K_without_free_carriers_W_per_m_K": {"pure": 70.2, "1e17 per cm³": 69.1, "1e18 per cm³": 61.9, "1e19 per cm³": 40.9, "1e20 per cm³": 20.0, "1e21 per cm³": 8.4}, "defects_per_cm3_that_lower_it_by": {"a tenth": 8.1e+17, "half": 1.8e+19}, "with_1e20_defects_per_cm3": {"fall_at_300_K_percent": 71, "added_thermal_resistivity_at_300_K_m_K_per_kW": 36, "conductivity_at_300_K_with_part_of_the_scattering_W_per_m_K": {"the change of mass alone": 35.9, "the change of the bonds alone": 23.7}, "other_conductivities_W_per_m_K": {"at 200 K": {"pure": 124, "with_defects": 27.8}, "at 400 K": {"pure": 46.4, "with_defects": 16.0}, "at 600 K": {"pure": 26.5, "with_defects": 11.5}, "with boundaries that limit free paths to 20 nm, at 300 K": {"pure": 5.17, "with_defects": 3.5}, "with boundaries that limit free paths to 100 nm, at 300 K": {"pure": 14.8, "with_defects": 6.57}, "with boundaries that limit free paths to 1000 nm, at 300 K": {"pure": 39.8, "with_defects": 11.0}}, "below_which_half_of_the_heat_is_carried_by_relaxation_times_at_300_K": {"frequency_THz": {"pure": 1.6}, "free_path_nm": {"pure": 690}}, "mean_scattering_rates_of_phonons_at_300_K_per_ns": {"0.5 THz": {"by_the_defects": 0.11, "by_their_mass_alone": 0.034, "by_their_bonds_alone": 0.068, "in_the_pure_crystal": 1.1}, "1 THz": {"by_the_defects": 4.0, "by_their_mass_alone": 0.84, "by_their_bonds_alone": 2.0, "in_the_pure_crystal": 4.9}, "1.5 THz": {"by_the_defects": 100, "by_their_mass_alone": 12, "by_their_bonds_alone": 43, "in_the_pure_crystal": 4.6}, "2 THz": {"by_the_defects": 66, "by_their_mass_alone": 21, "by_their_bonds_alone": 65, "in_the_pure_crystal": 17}}}, "lowest_resonance": {"frequency_THz": 3.1}, "the_guest's_neighbours": [{"to": "4 In", "distance_Å": 3.01, "stretching_constant_eV_per_Å2": 1.5}], "P's_neighbours_in_the_pure_crystal": [{"to": "4 In", "distance_Å": 2.56, "stretching_constant_eV_per_Å2": 5.8}], "principal_stiffnesses_against_moving_that_atom_alone_eV_per_Å2": {"I": [3.8, 3.8, 3.8], "P in the pure crystal": [10.9, 10.9, 10.9]}}, "PBEsol": {"mean_conductivity_at_300_K_without_free_carriers_W_per_m_K": {"pure": 52.4, "1e17 per cm³": 51.8, "1e18 per cm³": 47.4, "1e19 per cm³": 33.2, "1e20 per cm³": 17.3, "1e21 per cm³": 7.6}, "defects_per_cm3_that_lower_it_by": {"a tenth": 1e+18, "half": 2.6e+19}, "with_1e20_defects_per_cm3": {"fall_at_300_K_percent": 67, "added_thermal_resistivity_at_300_K_m_K_per_kW": 39, "conductivity_at_300_K_with_part_of_the_scattering_W_per_m_K": {"the change of mass alone": 28.5, "the change of the bonds alone": 20.2}, "other_conductivities_W_per_m_K": {"at 200 K": {"pure": 97.6, "with_defects": 24.4}, "at 400 K": {"pure": 34.2, "with_defects": 13.6}, "at 600 K": {"pure": 18.5, "with_defects": 9.47}, "with boundaries that limit free paths to 20 nm, at 300 K": {"pure": 4.65, "with_defects": 3.23}, "with boundaries that limit free paths to 100 nm, at 300 K": {"pure": 12.4, "with_defects": 5.95}, "with boundaries that limit free paths to 1000 nm, at 300 K": {"pure": 30.6, "with_defects": 9.79}}, "below_which_half_of_the_heat_is_carried_by_relaxation_times_at_300_K": {"frequency_THz": {"pure": 1.4}, "free_path_nm": {"pure": 630}}, "mean_scattering_rates_of_phonons_at_300_K_per_ns": {"0.5 THz": {"by_the_defects": 0.15, "by_their_mass_alone": 0.045, "by_their_bonds_alone": 0.094, "in_the_pure_crystal": 1.5}, "1 THz": {"by_the_defects": 8.6, "by_their_mass_alone": 1.3, "by_their_bonds_alone": 3.7, "in_the_pure_crystal": 4.5}, "1.5 THz": {"by_the_defects": 93, "by_their_mass_alone": 23, "by_their_bonds_alone": 64, "in_the_pure_crystal": 9.6}, "2 THz": {"by_the_defects": 59, "by_their_mass_alone": 12, "by_their_bonds_alone": 59, "in_the_pure_crystal": 27}}}, "lowest_resonance": "none up to 2.9 THz, below which over 90% of the pure crystal's heat is carried", "the_guest's_neighbours": [{"to": "4 In", "distance_Å": 3.01, "stretching_constant_eV_per_Å2": 1.6}], "P's_neighbours_in_the_pure_crystal": [{"to": "4 In", "distance_Å": 2.57, "stretching_constant_eV_per_Å2": 5.6}], "principal_stiffnesses_against_moving_that_atom_alone_eV_per_Å2": {"I": [3.6, 3.6, 3.6], "P in the pure crystal": [10.2, 10.2, 10.2]}}}, "agreement": "At 300 K, 1e20 of these defects per cm³ lower the mean conductivity by 70% in r²SCAN, 71% in HSE06 and 67% in PBEsol. So the methods agree closely on the added resistivity, whose largest value is 1.08 times the smallest. Beside that of the P that it replaces, the guest's mean stiffness is 64% lower in r²SCAN, 65% lower in HSE06 and 65% lower in PBEsol. In every method the change of the bonds alone scatters more than that of mass. The lowest resonance is at 3.1 THz in r²SCAN and 3.1 THz in HSE06, but PBEsol has none in the range that was searched.", "structure": {"host": {"cell_in_Å": {"r²SCAN": {"a": 5.947}, "HSE06": {"a": 5.922}, "PBEsol": {"a": 5.932}}, "sites_in_r²SCAN": [["In", "4a", 0.0, 0.0, 0.0], ["P", "4c", 0.25, 0.25, 0.25]], "starting_structure": "a measured one from the Crystallography Open Database"}, "the_guest's_place_in_r²SCAN_as_fractions_of_the_cell": [0.25, 0.25, 0.25], "nearby_atoms_in_r²SCAN_in_Å_from_the_guest_with_x_along_a_and_y_in_the_plane_of_a_and_b": [["I", 0.0, 0.0, 0.0], ["In", 1.76, 1.76, -1.76], ["In", -1.76, -1.76, -1.76], ["In", 1.76, -1.76, 1.76], ["In", -1.76, 1.76, 1.76], ["P", 3.02, 3.02, 0.03], ["P", -3.02, -3.02, 0.03], ["P", -3.02, 0.03, -3.02], ["P", -0.03, 3.02, -3.02], ["P", 3.02, 0.03, 3.02], ["P", -0.03, -3.02, 3.02], ["P", 3.02, -3.02, -0.03], ["P", 0.03, -3.02, -3.02], ["P", 3.02, -0.03, -3.02], ["P", -3.02, 3.02, -0.03], ["P", -3.02, -0.03, 3.02], ["P", 0.03, 3.02, 3.02]]}, "notes": {"on all the methods": ["These values are for this defect alone, spread at random, with no clusters or precipitates. The higher concentrations may be far more than the crystal can dissolve.", "A charged defect comes with free carriers or with other defects that balance its charge, and their own scattering is left out, as is any heat that carriers conduct. For a shallow dopant, the free carriers can scatter more than the dopant does.", "The charge's pull on the ions is included only within the supercell. In 16 tests in r²SCAN, carrying it on to 11 Å by Coulomb's law typically raised the added resistivity by about 10% (from −4 to +21%), so it's probably a little low here, unless other charges screen that pull. The rates at the lowest frequencies typically rose by half, and at most nearly threefold, while some others fell. In 56 more tests it moved the lowest resonance by over 10% in about a tenth, and at most by a factor of two.", "Spin–orbit coupling is left out.", "In r²SCAN, the added resistivity at 1e20 per cm³ changes by 2.3% without the finest mesh of wavevectors, by relaxation times.", "The pure crystal's own force constants and scattering rates were calculated once beforehand, in 161 core-hours, which the runs below leave out.", "VASP prints its BRMIX warning once in a charged cell's first, rough run, since that starts from neutral atoms' density. That one is harmless."]}, "run_times": ["r²SCAN relaxation in VASP, 2 runs (64 to 216 atoms): 652 to 1,520 s each on 32 vCPUs (AMD EPYC).", "r²SCAN relaxation in VASP (64 atoms): 63 s on 16 vCPUs (AMD EPYC).", "r²SCAN force constants in VASP (64 atoms): 605 s on 16 vCPUs (Intel Xeon).", "the change in the force constants, and the supercell's stability, 4 runs: 1 to 3 s each on 4 vCPUs (AMD EPYC, Intel Xeon).", "r²SCAN force constants in VASP, 3 runs (216 atoms): 1,044 to 2,097 s each on 32 vCPUs (AMD EPYC).", "the T-matrix, and the Boltzmann equation in phono3py, 3 runs: 457 to 494 s each on 16 vCPUs (AMD EPYC).", "the scattering's phase shifts, for any resonances, 3 runs: 88 to 101 s each on 16 vCPUs (AMD EPYC).", "HSE06 relaxation in VASP (64 atoms): 409 s on 16 vCPUs (AMD EPYC).", "HSE06 force constants in VASP (64 atoms): 2,155 s on 16 vCPUs (AMD EPYC).", "PBEsol relaxation in VASP (64 atoms): 77 s on 16 vCPUs (Intel Xeon).", "PBEsol force constants in VASP (64 atoms): 266 s on 16 vCPUs (AMD EPYC)."]}